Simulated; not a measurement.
{"material": "amorphous Si₀.₉Zr₀.₁O₁.₂₂N₀.₅₂ on 4H-SiC", "family": "amorphous insulators on GaN and silicon carbide", "design": {"channel": "4H-SiC", "host": "Si", "guest": "Zr", "share": 0.1, "nitrogen": 0.3}, "what": "one cell of amorphous Si₀.₉Zr₀.₁O₁.₂₂N₀.₅₂", "formula": "Zr4N22O51Si38", "method": "Quenched from the melt with the learned potential PET-MAD, which also gave the vibrations, and relaxed with its cell in r²SCAN (our DFT code). The gap with vibrations is from one snapshot, so its difference from the gap at rest is noisy. A gap is at Γ. It passes over one filled level for every 20 anions, and up to as many empty ones that are spread over fewer than ten atoms. The optical permittivity is from r²SCAN in VASP.", "check_against_measurements": {"summary": "Barriers for holes were compared with 18 photoemission values from three groups, mostly of simple oxides on GaN. A change of insulator within one group's values was 0.63 eV off, against 1.03 eV for predicting no change, but among the metal oxides alone it was hardly better than predicting no change. Barriers for electrons failed the same check (1.6 eV off, no better than no change), and oxynitrides, the interface's own dipole and the other properties are unchecked.", "properties": {"barrier for holes": {"bar": "missed, with an error in a change of 0.63 eV, where 0.5 was allowed and predicting no change gives 1.03", "least_change_taken_as_resolved": "0.65 eV"}}, "failed": {"barrier for electrons": "an error in a change of 1.63 eV, against a bar of 0.50 and 1.60 for predicting no change"}}, "known_limit": "Against 12 measured cases on GaN and SiC, ten of this method's conduction edges were within about 0.8 eV, as often high as low. MgO's was about 3 eV too low, and that of an oxide of Al and Ti 1.5 eV too high. So a change in the barrier for electrons between insulators was no better than predicting none.", "caveats": ["By our own rule, a cell is partly crystallised if its cations' strongest Bragg peak is over half a perfect crystal's. Glassy ones have 0.15 to 0.4 of it, and some lie between.", "The hybrid's gaps of these glasses can miss those of real films by about 2 eV either way. Silica's is 9.9 eV against a measured 8.9 (Afanas'ev and Stesmans, 2000), and MgO's barriers on GaN are 2.3 eV for holes and 0.1 for electrons, against a measured 1.2 and 2.8 (Supardan and colleagues, 2019)."], "quench_ps": 13.8, "partly_crystallised": false, "density_g_cm3": 2.66, "optical_permittivity_zz": 2.744, "gap_ev": {"r2scan": 4.208, "hse06": 5.212, "dielectric_dependent_pbe0": 7.027, "dielectric_dependent_pbe0_with_vibrations": 7.08}, "cations": {"Si": {"anions_around": 4.0, "median_bond_angstrom": 1.648}, "Zr": {"anions_around": 5.25, "median_bond_angstrom": 2.14}}, "largest_force_left_ev_angstrom": 0.065, "structure_from_learned_potential": {"lattice_angstrom": [[11.693, 0.0, 0.0], [0.0, 11.693, 0.0], [0.0, 0.0, 11.693]], "sites_fractional": [["Si", 0.5973, 0.5148, 0.6465], ["Si", 0.5194, 0.9216, 0.2065], ["Si", 0.98, 0.464, 0.9658], ["Si", 0.9134, 0.15, 0.5335], ["Si", 0.9501, 0.7916, 0.601], ["O", 0.3825, 0.1093, 0.106], ["O", 0.9113, 0.277, 0.593], ["N", 0.1709, 0.0279, 0.7777], ["Si", 0.1838, 0.5663, 0.058], ["O", 0.1986, 0.8343, 0.8915], ["O", 0.4186, 0.6215, 0.2034], ["N", 0.3608, 0.2014, 0.3292], ["Si", 0.5846, 0.3599, 0.2134], ["O", 0.8368, 0.7845, 0.9712], ["O", 0.342, 0.144, 0.8878], ["O", 0.9705, 0.1606, 0.4061], ["O", 0.6214, 0.9785, 0.6445], ["O", 0.3079, 0.4167, 0.256], ["O", 0.2261, 0.5821, 0.4272], ["Si", 0.0879, 0.9818, 0.6646], ["O", 0.1841, 0.6203, 0.9288], ["Si", 0.645, 0.527, 0.891], ["Si", 0.8394, 0.6104, 0.2946], ["Si", 0.666, 0.2071, 0.5282], ["O", 0.6021, 0.0808, 0.8336], ["O", 0.1657, 0.0611, 0.3633], ["Zr", 0.7255, 0.7038, 0.5494], ["N", 0.0034, 0.9645, 0.9624], ["O", 0.8372, 0.9157, 0.3131], ["Si", 0.1915, 0.4757, 0.5127], ["O", 0.0541, 0.4978, 0.5326], ["Si", 0.4993, 0.7111, 0.7869], ["Si", 0.727, 0.3283, 0.0254], ["O", 0.1699, 0.9507, 0.56], ["O", 0.4937, 0.4209, 0.1312], ["N", 0.2373, 0.3464, 0.4605], ["N", 0.7726, 0.099, 0.5268], ["Si", 0.8601, 0.0124, 0.2172], ["N", 0.1328, 0.2589, 0.2464], ["Si", 0.3441, 0.7247, 0.142], ["O", 0.7079, 0.3744, 0.1527], ["Si", 0.7261, 0.1122, 0.8852], ["N", 0.8233, 0.8597, 0.5892], ["Si", 0.2762, 0.7206, 0.8972], ["Si", 0.2569, 0.3068, 0.3247], ["N", 0.8311, 0.2106, 0.8339], ["O", 0.0222, 0.8631, 0.6997], ["O", 0.4956, 0.425, 0.6509], ["N", 0.0467, 0.7484, 0.4941], ["Si", 0.1197, 0.3036, 0.1018], ["Si", 0.9851, 0.6141, 0.4987], ["O", 0.8247, 0.958, 0.0969], ["O", 0.6216, 0.8413, 0.2482], ["N", 0.5641, 0.2166, 0.2032], ["O", 0.3054, 0.4985, 0.0537], ["O", 0.8642, 0.362, 0.0066], ["Si", 0.8662, 0.9167, 0.9716], ["Zr", 0.3608, 0.3325, 0.5978], ["O", 0.5834, 0.0063, 0.1144], ["O", 0.6816, 0.2708, 0.6547], ["N", 0.1874, 0.0385, 0.0228], ["O", 0.3558, 0.0149, 0.4779], ["O", 0.562, 0.6539, 0.6605], ["N", 0.0864, 0.4453, 0.0662], ["N", 0.5259, 0.1834, 0.5048], ["Zr", 0.152, 0.708, 0.349], ["O", 0.6942, 0.4985, 0.7572], ["O", 0.2405, 0.849, 0.3685], ["Si", 0.6582, 0.1231, 0.1402], ["Si", 0.0661, 0.1385, 0.3074], ["Si", 0.4353, 0.1127, 0.4261], ["N", 0.682, 0.5176, 0.5312], ["O", 0.971, 0.6041, 0.3514], ["N", 0.5543, 0.8355, 0.8121], ["O", 0.3039, 0.1977, 0.677], ["O", 0.2425, 0.2691, 0.0456], ["O", 0.992, 0.3711, 0.8535], ["Si", 0.4387, 0.1514, 0.2207], ["Si", 0.839, 0.654, 0.017], ["Si", 0.7283, 0.9629, 0.5606], ["Si", 0.0481, 0.066, 0.0611], ["O", 0.7146, 0.5991, 0.9835], ["N", 0.8862, 0.6497, 0.6004], ["O", 0.66, 0.889, 0.4559], ["O", 0.262, 0.4674, 0.6323], ["O", 0.9931, 0.0718, 0.6163], ["N", 0.7605, 0.7046, 0.3729], ["N", 0.9394, 0.5907, 0.9436], ["O", 0.3633, 0.7333, 0.0055], ["O", 0.793, 0.4846, 0.3294], ["O", 0.7607, 0.1086, 0.2337], ["N", 0.0225, 0.2097, 0.0262], ["Si", 0.9346, 0.2605, 0.9228], ["Si", 0.1417, 0.9571, 0.9057], ["Si", 0.724, 0.8391, 0.341], ["Si", 0.5467, 0.967, 0.7625], ["N", 0.2006, 0.6751, 0.1652], ["O", 0.6467, 0.3934, 0.9339], ["O", 0.5293, 0.5953, 0.8663], ["O", 0.5784, 0.4229, 0.3355], ["N", 0.9986, 0.0584, 0.2017], ["N", 0.7085, 0.1823, 0.0166], ["O", 0.3573, 0.703, 0.786], ["Si", 0.2874, 0.1421, 0.0122], ["Si", 0.2313, 0.9664, 0.44], ["O", 0.79, 0.9894, 0.8836], ["O", 0.4133, 0.0055, 0.7336], ["Si", 0.382, 0.4916, 0.1665], ["Zr", 0.8159, 0.3429, 0.7104], ["Si", 0.6948, 0.4349, 0.4146], ["Si", 0.3088, 0.0901, 0.7635], ["O", 0.4063, 0.8467, 0.1836], ["O", 0.8457, 0.6443, 0.1601], ["O", 0.4792, 0.0305, 0.2976], ["O", 0.7235, 0.3016, 0.4413]]}, "structure_after_r2scan": {"lattice_angstrom": [[11.694, -0.15, 0.011], [-0.15, 11.535, -0.191], [0.011, -0.191, 11.836]], "sites_fractional": [["Si", 0.5995, 0.5135, 0.6479], ["Si", 0.5217, 0.9227, 0.2071], ["Si", 0.9822, 0.4596, 0.9678], ["Si", 0.9126, 0.1523, 0.5348], ["Si", 0.9463, 0.7938, 0.5969], ["O", 0.3856, 0.11, 0.1026], ["O", 0.9119, 0.2807, 0.5993], ["N", 0.1677, 0.0294, 0.78], ["Si", 0.1852, 0.5645, 0.061], ["O", 0.1984, 0.8309, 0.8848], ["O", 0.4214, 0.627, 0.1996], ["N", 0.3644, 0.2058, 0.3247], ["Si", 0.5876, 0.3652, 0.2074], ["O", 0.834, 0.778, 0.9776], ["O", 0.3411, 0.1481, 0.8894], ["O", 0.9668, 0.164, 0.4076], ["O", 0.6152, 0.9714, 0.6426], ["O", 0.3099, 0.4214, 0.2556], ["O", 0.2293, 0.5892, 0.4307], ["Si", 0.0857, 0.9863, 0.6645], ["O", 0.1821, 0.616, 0.9336], ["Si", 0.6464, 0.5227, 0.8885], ["Si", 0.8414, 0.6064, 0.2931], ["Si", 0.6659, 0.2092, 0.5298], ["O", 0.6043, 0.0805, 0.8307], ["O", 0.1621, 0.0702, 0.3701], ["Zr", 0.7217, 0.7048, 0.543], ["N", 0.0022, 0.958, 0.9623], ["O", 0.8352, 0.9169, 0.3093], ["Si", 0.1931, 0.4813, 0.512], ["O", 0.0549, 0.5, 0.529], ["Si", 0.4984, 0.707, 0.7904], ["Si", 0.729, 0.3273, 0.0211], ["O", 0.1704, 0.9576, 0.5617], ["O", 0.4941, 0.4217, 0.1289], ["N", 0.2405, 0.3509, 0.4593], ["N", 0.7706, 0.1, 0.5286], ["Si", 0.8596, 0.0143, 0.2163], ["N", 0.1326, 0.2617, 0.2488], ["Si", 0.3434, 0.7271, 0.1425], ["O", 0.7087, 0.3847, 0.1439], ["Si", 0.7285, 0.1049, 0.8851], ["N", 0.8204, 0.8617, 0.589], ["Si", 0.2746, 0.7174, 0.8989], ["Si", 0.2602, 0.3104, 0.3238], ["N", 0.8352, 0.2004, 0.8337], ["O", 0.0185, 0.866, 0.6975], ["O", 0.4961, 0.422, 0.6557], ["N", 0.0454, 0.7512, 0.4929], ["Si", 0.1188, 0.3028, 0.1061], ["Si", 0.9838, 0.6134, 0.496], ["O", 0.8232, 0.9622, 0.0945], ["O", 0.6202, 0.8403, 0.2473], ["N", 0.5693, 0.2196, 0.1987], ["O", 0.3067, 0.4981, 0.0536], ["O", 0.8683, 0.3576, 0.0066], ["Si", 0.8633, 0.9118, 0.972], ["Zr", 0.3547, 0.3362, 0.6029], ["O", 0.5857, 0.004, 0.1146], ["O", 0.6844, 0.2736, 0.657], ["N", 0.1871, 0.0367, 0.021], ["O", 0.3537, 0.0232, 0.4735], ["O", 0.5624, 0.6522, 0.6656], ["N", 0.0859, 0.4444, 0.0694], ["N", 0.5261, 0.1872, 0.5053], ["Zr", 0.1506, 0.7085, 0.3502], ["O", 0.6976, 0.4995, 0.7556], ["O", 0.234, 0.8562, 0.3662], ["Si", 0.6629, 0.1236, 0.1392], ["Si", 0.064, 0.1425, 0.3104], ["Si", 0.4363, 0.1187, 0.421], ["N", 0.6753, 0.5195, 0.5288], ["O", 0.973, 0.6027, 0.349], ["N", 0.5479, 0.8373, 0.8168], ["O", 0.2995, 0.1984, 0.6799], ["O", 0.2426, 0.2689, 0.0527], ["O", 0.9986, 0.3626, 0.8575], ["Si", 0.4423, 0.1543, 0.217], ["Si", 0.8398, 0.6468, 0.0195], ["Si", 0.7246, 0.9629, 0.5616], ["Si", 0.0489, 0.0616, 0.063], ["O", 0.7136, 0.5911, 0.9879], ["N", 0.8812, 0.6502, 0.5925], ["O", 0.66, 0.8851, 0.4539], ["O", 0.2591, 0.474, 0.6328], ["O", 0.9926, 0.0747, 0.6141], ["N", 0.7602, 0.7023, 0.3681], ["N", 0.9374, 0.5841, 0.9417], ["O", 0.3593, 0.7387, 0.0074], ["O", 0.7967, 0.4799, 0.332], ["O", 0.7633, 0.1131, 0.2339], ["N", 0.0223, 0.2048, 0.0291], ["Si", 0.9382, 0.2513, 0.9242], ["Si", 0.1397, 0.9535, 0.9032], ["Si", 0.7229, 0.8367, 0.3379], ["Si", 0.542, 0.9655, 0.7614], ["N", 0.2022, 0.6747, 0.1677], ["O", 0.6541, 0.3854, 0.9236], ["O", 0.5321, 0.5918, 0.8674], ["O", 0.5818, 0.425, 0.3315], ["N", 0.0002, 0.0571, 0.2031], ["N", 0.7129, 0.179, 0.0161], ["O", 0.3568, 0.691, 0.7913], ["Si", 0.2886, 0.1426, 0.0134], ["Si", 0.2269, 0.9746, 0.4411], ["O", 0.7858, 0.9786, 0.8845], ["O", 0.4102, 0.0067, 0.7333], ["Si", 0.3836, 0.4933, 0.1647], ["Zr", 0.8195, 0.3404, 0.7215], ["Si", 0.695, 0.4333, 0.4142], ["Si", 0.3071, 0.0921, 0.7654], ["O", 0.4042, 0.8513, 0.1873], ["O", 0.85, 0.6366, 0.1602], ["O", 0.4834, 0.0359, 0.296], ["O", 0.7241, 0.3016, 0.4429]]}, "run_times": ["r²SCAN and HSE06 on the channel's crystal in our DFT code (8 atoms): 8 s on 16 vCPUs (Intel Xeon).", "melt, quench and vibrations of the glass with PET-MAD, 6 runs (115 atoms): 2,120 to 2,953 s each on 4 vCPUs (AMD EPYC).", "r²SCAN relaxation of the glass in our DFT code, 5 runs (115 atoms): 186 to 619 s each on 16 vCPUs (Intel Xeon).", "levels of the glass in our DFT code, once with HSE06 and twice with dielectric-dependent PBE0, 5 runs (115 atoms): 243 to 343 s each on 16 vCPUs (Intel Xeon).", "r²SCAN relaxation of the glass in our DFT code, with no result: 742 s on 16 vCPUs (Intel Xeon).", "melt and quench of the insulator on the channel with PET-MAD, 10 runs (288 atoms): 856 to 1,780 s each on 16 vCPUs (AMD EPYC, Intel Xeon).", "r²SCAN relaxation of the stack in our DFT code, 10 runs (384 atoms): 138 to 563 s each on 16 vCPUs (AMD EPYC, Intel Xeon)."]}